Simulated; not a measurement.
{"formula": "TaGe2", "space_group": "P6_222", "property": "optical response and colour of a metal", "method": {"name": "r²SCAN", "program": "dft", "known_error": "In our tests on 21 metals, its reflectance near 633 nm missed the measured one by 4 percentage points in the median, but by 19 to 28 in copper, TiN and AuAl₂, and in an earlier test by 38 in VN."}, "notes": ["The spectrum is that of independent particles, without local fields or spin–orbit coupling. The free electrons' damping isn't calculated, but taken as 0.1 eV. The transitions between bands are smeared by 0.1 eV, and their lifetimes, which would smooth peaks and dips, are left out.", "A reflectance is a flat surface's at normal incidence, and the colour is that of its mirror reflection in daylight. They and ε are means over polarisations. The film is free-standing and has that mean ε, and the sunlight is AM1.5G. The sphere is far smaller than the wavelength, and a value for a range is a mean over photon energy.", "The lowest plasmon is taken as the first energy at which ε₁ rises through zero with an ε₂ under 2, or under 5 if that zero is sharp. The strongest peak of energy loss can lie far higher. Over 8 eV ε₁ often grazes zero, so the plasmon can be many eV wide, and another zero could have counted. Its energy hasn't been tested against measurement."], "structure": {"cell": {"a": 4.973, "c": 6.737}, "sites": [["Ta", "3c", 0.5, 0, 0], ["Ge", "6i", 0.1634, 0.3268, 0]], "relaxed_in": "r²SCAN", "starting_structure": "a measured one from the Crystallography Open Database"}, "values": {"unscreened_plasma_energy_of_free_electrons_eV": 3.83, "polarisation_of_plasmon_and_onset": "none, as they are those of the mean ε", "lowest_plasmon_eV": 19.87, "interband_onset_eV": null, "reflectance_percent": {"450 nm": 56, "550 nm": 58, "633 nm": 55, "650 nm": 53}, "permittivity_at_633_nm": {"ε1": 23, "ε2": 28}, "interband_ε2": {"0.5 eV": 42, "0.75 eV": 35, "1 eV": 30, "1.25 eV": 23, "1.5 eV": 19, "2 eV": 30, "3 eV": 27, "5 eV": 17}, "colour_CIELAB": {"L*": 80, "a*": -2, "b*": 1, "C*": 2}, "sunlight_absorbed_by_an_opaque_piece_percent": 45, "daylight_through_a_10_nm_film_percent": 12, "width_of_hyperbolic_range_eV": 0.0, "absorption_of_a_small_sphere_in_water_um2_per_um3": {"400 to 700 nm": 7.5, "700 to 1350 nm": 4.0}, "mean_interband_ε2_from_800_to_2500_nm": 28}, "ground_state": {"method": "r²SCAN", "program": "dft", "energy_above_hull_meV_per_atom": 26, "magnetic_order": "none"}, "notes_on_the_results": {"notes": ["The free electrons' plasma energy is 3.83 eV (3.8 across c and 3.9 along c). The mean ε₁ first rises through zero at 0.71 eV, but with an ε₂ of 40 that is too damped to count as a plasmon. The lowest zero that is sharp, or has little loss, is the plasmon at 19.87 eV.", "Up to 8 eV, the mean ε₂ of the transitions between bands has a local peak of 35 at 2.2 eV. It is already over 1 at 0.3 eV, the lowest energy that is looked at, so no onset is given. A clear window, in which it stays under 1 just above the plasmon, is looked for only where the plasmon lies under 5 eV.", "At 633 nm, depending on the polarisation, it reflects 56% across c and 52% along c, a contrast of 4 points.", "Between 0.5 and 5 eV, a small sphere of it in water absorbs with its most prominent peak at 1.32 eV, where its cross-section for each volume is 4.7 μm² per μm³ and ε is 9.1 + 19i for the polarisation that absorbs most. By 5 eV that cross-section has risen further, to 30. The sphere's plasmon needs ε₁ near −3.5 and a small ε₂.", "From 3.06 eV to 4.33 eV, ε₁ is negative for one polarisation and positive for another, and that is the widest of several such stretches. But to count as hyperbolic it has to be larger in size than ε₂ in both, and no such range is 0.05 eV wide. Within that stretch it comes nearest at 3.52 eV, where ε is −4.3 + 19i across c and 6.3 + 18i along c."]}, "run_times": {"this_property": ["r²SCAN single point with independent-particle optics (9 atoms, 567 k-points, 59 empty bands): 17 min on 4 vCPUs (AMD EPYC)."]}}